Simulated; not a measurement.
{"formula": "TiCu5Zn4", "space_group": "P4/mmm", "property": "orbital make-up of the electronic states", "method": {"name": "r²SCAN, with Löwdin's projections of the states", "program": "our DFT code", "known_error": "In our tests on 61 crystals, our DFT code and VASP agreed within 0.05 eV on a centre and 1 point on a share nine times in ten, but another choice of orbitals often changes a share by 10 to 60% of itself, and typically moves a centre by 0.1 eV, or by 0.3 for an early metal's d and 0.7 for a metal's p."}, "notes": ["Our DFT code projects the states on free atoms' orbitals, made orthogonal by Löwdin's method, and our own script averages over energy, so counts and shares are approximate.", "A shell's centre is the mean energy of the middle 80% of its filled states, over all its element's atoms, and its marks are the means around their 10% and 90% points. Its count includes its share of the bonds, so a formally empty shell has one too.", "In our tests against measurement (in arXiv:1505.05245 and arXiv:2007.11150), r²SCAN put the d states of Zn and Cd 1.6 to 3.2 eV too high.", "Energies are from the Fermi level, and states are counted down to −12 eV, or −17 for Ti 3d and Zn 3d. A shell may have gaps between its marks, so its centre is a mean and needn't be a level. Weight in a distant band can pull a mark far out, and the centre too.", "Densities of states are of both spins, and are converged to about 5%, except beside narrow peaks and in dips. Those at the Fermi level are averaged over about 0.1 eV, so beside a steep edge they take in its tail.", "The remaining notes are on the crystal's structure and ground state.", "r²SCAN can give a metal moments that are too large, or that the real one lacks, and can choose the wrong order."], "caution": "Some of these results are doubtful; see the notes after them.", "structure": {"cell": {"a": 2.851, "c": 15.75}, "sites": [["Ti", "1a", 0, 0, 0], ["Cu", "1d", 0.5, 0.5, 0.5], ["Cu", "2h", 0.5, 0.5, 0.1126], ["Cu", "2h", 0.5, 0.5, 0.306], ["Zn", "2g", 0, 0, 0.208], ["Zn", "2g", 0, 0, 0.4031]], "relaxed_in": "r²SCAN", "starting_structure": "a calculated one from the Alexandria database"}, "values": {"filled_shells": {"Ti 3d": {"electrons_per_atom": 3.0, "centre_eV": -1.63, "lower_mark_eV": -4.1, "upper_mark_eV": -0.2}, "Cu 3d": {"electrons_per_atom": 9.8, "centre_eV": -3.39, "lower_mark_eV": -4.4, "upper_mark_eV": -2.6}, "Zn 3d": {"electrons_per_atom": 10.0, "centre_eV": -7.71, "lower_mark_eV": -8.1, "upper_mark_eV": -7.1}}, "states_at_the_fermi_level_per_eV_per_atom": 0.36, "mean_states_per_eV_per_atom_in_ranges_from_the_fermi_level": {"−1.5 to 0 eV": 0.42, "−0.3 to 0 eV": 0.37, "0 to 0.3 eV": 0.34, "0 to 1.5 eV": 0.32}, "shares_at_the_fermi_level_percent": {"Ti 3d": 34, "Cu 3d": 13, "Zn 3d": 1, "the rest": 53}, "states_at_the_fermi_level_per_eV_per_atom_of_its_element": {"Ti 3d": 1.22, "Cu 3d": 0.093, "Zn 3d": 0.007}}, "ground_state": {"method": "r²SCAN", "program": "our DFT code", "energy_above_hull_meV_per_atom": 31, "magnetic_order": "antiferromagnetic", "kind_of_order_is_decided_in_this_method": false}, "notes_on_the_results": {"notes": ["Within 1.5 eV of the Fermi level the density of states, per eV and atom and averaged over about 0.1 eV, is highest (0.48) at −0.65 eV. Within 1.5 eV of the Fermi level it is lowest (0.25) at the upper end of that range.", "The rest of the states lies in shells that aren't named, such as most elements' outer s, or in no orbital, as between the atoms. At the Fermi level it is so large that the named shells are a poor description. Most metals' empty p shells aren't projected on, so their neighbours' counts and shares take in part of that weight.", "The remaining notes are on the crystal's structure and ground state.", "The magnetic order is undecided, since the lowest states are too close to rank with confidence."]}, "run_times": {"this_property": ["Our DFT code, r²SCAN single point with density of states (20 atoms, 432 k-points, 1,587-point k-mesh for the density of states, spin-polarised): 81 s on 16 vCPUs (AMD EPYC)."]}}